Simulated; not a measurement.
{"formula": "Ba5RhAu2", "space_group": "C2/c", "property": "plasma frequency and Fermi velocity", "method": {"name": "r²SCAN", "program": "The DFT code and BoltzTraP2 26.3.1", "known_error": "In our tests on 28 metals, its plasma frequencies missed the measured ones by 13% in the median and were mostly too high, most of all in the magnets Fe and FeSn, at 1.7 and 2.6 times the measured."}, "notes": ["BoltzTraP2 interpolated the bands from 2018 irreducible k-points. The sums over the Fermi surface are at 300 K, without spin–orbit coupling. The plasma frequency is Drude's, unscreened. All electrons are taken to have one mean free path λ, which isn't calculated. Correlations that make electrons heavier are left out."], "values": {"plasma_frequency_eV": 1.53, "rms_fermi_velocity_1e5_m_per_s": 2.28, "resistivity_times_mean_free_path_1e-16_ohm_m2": 51.0, "lowest_plasma_frequency_eV": 1.47, "highest_plasma_frequency_eV": 1.58, "resistivity_times_mean_free_path_along_best_axis_1e-16_ohm_m2": 48.9, "resistivity_times_mean_free_path_along_worst_axis_1e-16_ohm_m2": 54.3}, "structure": {"cell": {"a": 19.096, "b": 7.762, "c": 8.559, "beta": 97.09}, "sites": [["Ba", "4e", 0, 0.0723, 0.25], ["Ba", "8f", 0.1006, 0.3904, 0.9197], ["Ba", "8f", 0.213, 0.068, 0.304], ["Rh", "4c", 0.25, 0.25, 0], ["Au", "8f", 0.0974, 0.2082, 0.5699]], "relaxed_in": "r²SCAN", "starting_structure": "a calculated one from the Alexandria database"}, "ground_state": {"method": "r²SCAN", "program": "dft", "energy_above_hull_meV_per_atom": 28, "magnetic_order": "none"}, "notes_on_the_results": {"notes": ["The plasma frequency is 1.58 eV along [10−1], 1.54 along b and 1.47 at 23° from the normal to the ab plane, with a root mean square of 1.53. On their own k-mesh, these sums have 0.68 states per eV and atom at the Fermi level.", "The resistivity times λ is 48.9 × 10⁻¹⁶ Ω m² at 13° from a, 50.0 along b and 54.3 at 13° from the normal to the ab plane, with a harmonic mean of 51.0.", "The remaining notes are on the crystal's structure and ground state.", "The crystal lies 28 meV per atom above another structure of this formula, one built by analogy with a form of La₅RhAu₂, in space group Pbam."]}, "run_times": {"this_property": ["r²SCAN single point with band energies, 11 runs (16 atoms, 72 k-points): from 29 s (bands at 37 k-points) to 3.4 min (bands at 672 k-points) on 16 vCPUs (Intel Xeon), summing to 19 min.", "BoltzTraP2, band interpolation and Boltzmann transport, 5 runs (16 atoms): from 2 s (8 bands, 102 irreducible k-points) to 25 s (9 bands, 2,018 irreducible k-points) on 4 vCPUs (AMD EPYC), summing to 37 s.", "Together these used 5.1 vCPU-hours."]}}